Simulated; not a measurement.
{"formula": "MnTiO3", "space_group": "R-3", "property": "magnetic order and moments", "units": {"net spin moment": "μB per formula unit", "spin moment of Mn": "μB"}, "notes": ["An atom's calculated moment is the spin within a sphere whose radius is about 0.4 of its shortest bond. That isn't what is measured: in an ionic crystal it leaves out part of the ion's spin, a tenth in one test. So no difference from a measured moment is worked out.", "The measured volume is a single paper's, mostly at room temperature, and other papers' can differ from it by 1 or 2%.", "A ground state's magnetic order is among collinear orders.", "A ground state's net spin moment is of the spins alone.", "A ground state's spin moment of Mn is of the spin within an atomic sphere.", "A hybrid's magnetic order is among a few collinear orders from r²SCAN's search.", "The starting structure is a measured one from the Crystallography Open Database, with 10 atoms in the primitive cell.", "The ground states with a U are in PBE+U (U = 3.9 eV on Mn) and r²SCAN+U (U = 1.7 eV on Mn and 1.4 eV on Ti).", "Each ground state has the lowest of a few collinear magnetic orders, which needn't be the real crystal's.", "A method without structure_from relaxed the crystal itself. Its time sums all of its runs on this crystal, with any search of magnetic orders. A method with structure_from starts from that ground state, whose runs its time leaves out, and so does one with relaxed_again_from, which then relaxes the crystal by its own method. Runs on elements and free atoms, which many crystals share, are mostly left out too. Machines differ, so like runs' times can differ severalfold. K-points are counted before symmetry."], "caution": "Some of these results are doubtful; see the notes after them.", "calculated": {"the local density approximation": [{"method": "LDA", "program": "our DFT code", "qualified_as": {"net spin moment": "in its own antiferromagnetic order"}, "values": {"magnetic order": "antiferromagnetic", "net spin moment": 0.0, "spin moment of Mn": 3.66}, "vCPU_hours": 0.67, "longest_run": "Our DFT code, LDA single point with band energies (10 atoms, 432 k-points, bands at 53 k-points, spin-polarised): 67 s on 4 vCPUs (Intel Xeon)"}], "GGAs": [{"method": "AM05", "program": "VASP 6.6.1", "qualified_as": {"net spin moment": "in its own antiferromagnetic order"}, "values": {"magnetic order": "antiferromagnetic", "net spin moment": 0.0, "spin moment of Mn": 3.83}}, {"method": "BLYP", "program": "our DFT code", "qualified_as": {"net spin moment": "in its own antiferromagnetic order"}, "values": {"magnetic order": "antiferromagnetic", "net spin moment": 0.0, "spin moment of Mn": 3.94}, "vCPU_hours": 0.31, "longest_run": "Our DFT code, BLYP relaxation (10 atoms, 98 k-points, spin-polarised, 9 steps): 64 s on 4 vCPUs (AMD EPYC)"}, {"method": "PBE", "program": "VASP 6.6.1", "qualified_as": {"net spin moment": "in its own antiferromagnetic order"}, "values": {"magnetic order": "antiferromagnetic", "net spin moment": 0.0, "spin moment of Mn": 3.92}}, {"method": "PBE", "program": "our DFT code", "qualified_as": {"net spin moment": "in its own antiferromagnetic order"}, "values": {"magnetic order": "antiferromagnetic", "net spin moment": 0.0, "spin moment of Mn": 3.92}, "vCPU_hours": 0.33, "longest_run": "Our DFT code, PBE relaxation (10 atoms, 98 k-points, spin-polarised, 9 steps): 67 s on 4 vCPUs (AMD EPYC)"}, {"method": "PBEsol", "program": "our DFT code", "qualified_as": {"net spin moment": "in its own antiferromagnetic order"}, "values": {"magnetic order": "antiferromagnetic", "net spin moment": 0.0, "spin moment of Mn": 3.81}, "vCPU_hours": 0.46, "longest_run": "Our DFT code, PBEsol single point with band energies (10 atoms, 432 k-points, bands at 52 k-points, spin-polarised): 65 s on 4 vCPUs (Intel Xeon)"}, {"method": "PBEsol", "program": "VASP 6.6.1", "qualified_as": {"net spin moment": "in its own antiferromagnetic order"}, "values": {"magnetic order": "antiferromagnetic", "net spin moment": 0.0, "spin moment of Mn": 3.81}}, {"method": "revPBE", "program": "our DFT code", "qualified_as": {"net spin moment": "in its own antiferromagnetic order"}, "values": {"magnetic order": "antiferromagnetic", "net spin moment": 0.0, "spin moment of Mn": 3.98}, "vCPU_hours": 0.26, "longest_run": "Our DFT code, revPBE relaxation (10 atoms, 98 k-points, spin-polarised, 9 steps): 34 s on 4 vCPUs (AMD EPYC)"}, {"method": "RPBE", "program": "our DFT code", "qualified_as": {"net spin moment": "in its own antiferromagnetic order"}, "values": {"magnetic order": "antiferromagnetic", "net spin moment": 0.0, "spin moment of Mn": 4.0}, "vCPU_hours": 0.31, "longest_run": "Our DFT code, RPBE single point (10 atoms, 7×7×7 k-mesh, spin-polarised): 39 s on 4 vCPUs (Intel Xeon)"}], "GGAs with dispersion forces": [{"method": "BEEF-vdW", "program": "VASP 6.6.1", "qualified_as": {"net spin moment": "in its own antiferromagnetic order"}, "values": {"magnetic order": "antiferromagnetic", "net spin moment": 0.0, "spin moment of Mn": 4.03}}, {"method": "optB86b-vdW", "program": "VASP 6.6.1", "qualified_as": {"net spin moment": "in its own antiferromagnetic order"}, "values": {"magnetic order": "antiferromagnetic", "net spin moment": 0.0, "spin moment of Mn": 3.88}}, {"method": "optB88-vdW", "program": "VASP 6.6.1", "qualified_as": {"net spin moment": "in its own antiferromagnetic order"}, "values": {"magnetic order": "antiferromagnetic", "net spin moment": 0.0, "spin moment of Mn": 3.89}}, {"method": "PBE+D3", "program": "our DFT code", "qualified_as": {"net spin moment": "in its own antiferromagnetic order"}, "caution": "Some of these results are doubtful; see the notes after them.", "values": {"magnetic order": "antiferromagnetic", "net spin moment": 0.0, "spin moment of Mn": 3.9}, "vCPU_hours": 0.44, "longest_run": "Our DFT code, PBE+D3 relaxation (10 atoms, 98 k-points, spin-polarised, 27 steps): 2.4 min on 4 vCPUs (AMD EPYC)"}, {"method": "rev-vdW-DF2", "program": "VASP 6.6.1", "qualified_as": {"net spin moment": "in its own antiferromagnetic order"}, "values": {"magnetic order": "antiferromagnetic", "net spin moment": 0.0, "spin moment of Mn": 3.87}}, {"method": "revPBE+D3", "program": "our DFT code", "qualified_as": {"net spin moment": "in its own antiferromagnetic order"}, "caution": "Some of these results are doubtful; see the notes after them.", "values": {"magnetic order": "antiferromagnetic", "net spin moment": 0.0, "spin moment of Mn": 3.92}, "vCPU_hours": 0.34, "longest_run": "Our DFT code, revPBE+D3 relaxation (10 atoms, 98 k-points, spin-polarised, 23 steps): 75 s on 4 vCPUs (AMD EPYC)"}, {"method": "rVV10", "program": "VASP 6.6.1", "qualified_as": {"net spin moment": "in its own antiferromagnetic order"}, "values": {"magnetic order": "antiferromagnetic", "net spin moment": 0.0, "spin moment of Mn": 3.88}}, {"method": "vdW-DF-cx", "program": "VASP 6.6.1", "qualified_as": {"net spin moment": "in its own antiferromagnetic order"}, "values": {"magnetic order": "antiferromagnetic", "net spin moment": 0.0, "spin moment of Mn": 3.86}}, {"method": "vdW-DF2", "program": "VASP 6.6.1", "qualified_as": {"net spin moment": "in its own antiferromagnetic order"}, "values": {"magnetic order": "antiferromagnetic", "net spin moment": 0.0, "spin moment of Mn": 3.96}}, {"method": "vdW-DF3-opt2", "program": "VASP 6.6.1", "qualified_as": {"net spin moment": "in its own antiferromagnetic order"}, "values": {"magnetic order": "antiferromagnetic", "net spin moment": 0.0, "spin moment of Mn": 3.86}}], "meta-GGAs": [{"method": "LAK", "program": "VASP 6.6.1", "qualified_as": {"net spin moment": "in its own antiferromagnetic order"}, "values": {"magnetic order": "antiferromagnetic", "net spin moment": 0.0, "spin moment of Mn": 4.12}}, {"method": "MS2", "program": "VASP 6.6.1", "qualified_as": {"net spin moment": "in its own antiferromagnetic order"}, "values": {"magnetic order": "antiferromagnetic", "net spin moment": 0.0, "spin moment of Mn": 4.0}}, {"method": "revTPSS", "program": "VASP 6.6.1", "qualified_as": {"net spin moment": "in its own antiferromagnetic order"}, "values": {"magnetic order": "antiferromagnetic", "net spin moment": 0.0, "spin moment of Mn": 3.93}}, {"method": "r²SCAN", "program": "our DFT code", "qualified_as": {"net spin moment": "in its own antiferromagnetic order"}, "values": {"magnetic order": "antiferromagnetic", "net spin moment": 0.0, "spin moment of Mn": 4.05}, "vCPU_hours": 0.77, "longest_run": "Our DFT code, r²SCAN relaxation (10 atoms, 98 k-points, spin-polarised, 8 steps): 38 s on 16 vCPUs (Intel Xeon)"}, {"method": "r²SCAN", "program": "VASP 6.6.1", "qualified_as": {"net spin moment": "in its own antiferromagnetic order"}, "values": {"magnetic order": "antiferromagnetic", "net spin moment": 0.0, "spin moment of Mn": 4.06}}, {"method": "r²SCAN", "program": "ABINIT 10.8.3", "qualified_as": {"net spin moment": "in its own antiferromagnetic order"}, "values": {"magnetic order": "antiferromagnetic", "net spin moment": 0.0, "spin moment of Mn": 4.05}}, {"method": "r²SCAN+D3", "program": "our DFT code", "qualified_as": {"net spin moment": "in its own antiferromagnetic order"}, "caution": "Some of these results are doubtful; see the notes after them.", "values": {"magnetic order": "antiferromagnetic", "net spin moment": 0.0, "spin moment of Mn": 4.06}, "vCPU_hours": 1.3, "longest_run": "Our DFT code, r²SCAN+D3 relaxation (10 atoms, 98 k-points, spin-polarised, 23 steps): 2.6 min on 16 vCPUs (AMD EPYC)"}, {"method": "r²SCAN+D4", "program": "our DFT code", "qualified_as": {"net spin moment": "in its own antiferromagnetic order"}, "values": {"magnetic order": "antiferromagnetic", "net spin moment": 0.0, "spin moment of Mn": 4.04}, "vCPU_hours": 0.66, "longest_run": "Our DFT code, r²SCAN+D4 relaxation (10 atoms, 98 k-points, spin-polarised, 7 steps): 28 s on 16 vCPUs (Intel Xeon)"}, {"method": "r²SCAN+rVV10", "program": "our DFT code", "qualified_as": {"net spin moment": "in its own antiferromagnetic order"}, "values": {"magnetic order": "antiferromagnetic", "net spin moment": 0.0, "spin moment of Mn": 4.03}, "vCPU_hours": 0.84, "longest_run": "Our DFT code, r²SCAN+rVV10 relaxation (10 atoms, 98 k-points, spin-polarised, 8 steps): 37 s on 16 vCPUs (AMD EPYC)"}, {"method": "SCAN", "program": "VASP 6.6.1", "qualified_as": {"net spin moment": "in its own antiferromagnetic order"}, "values": {"magnetic order": "antiferromagnetic", "net spin moment": 0.0, "spin moment of Mn": 4.04}}], "functionals with a Hubbard U": [{"method": "PBE+U", "program": "our DFT code", "qualified_as": {"net spin moment": "in its own antiferromagnetic order"}, "values": {"magnetic order": "antiferromagnetic", "net spin moment": 0.0, "spin moment of Mn": 4.18}, "vCPU_hours": 0.29, "longest_run": "Our DFT code, PBE+U single point with band energies (10 atoms, 7×7×7 k-mesh, bands at 52 k-points, spin-polarised): 35 s on 4 vCPUs (AMD EPYC)"}, {"method": "r²SCAN+U", "program": "our DFT code", "qualified_as": {"net spin moment": "in its own antiferromagnetic order"}, "values": {"magnetic order": "antiferromagnetic", "net spin moment": 0.0, "spin moment of Mn": 4.16}, "vCPU_hours": 0.63, "longest_run": "Our DFT code, r²SCAN+U single point (10 atoms, 7×7×7 k-mesh, spin-polarised): 40 s on 4 vCPUs (AMD EPYC)"}, {"method": "PBEsol with its own U and V", "program": "our DFT code", "structure_from": "r²SCAN+U", "calculation": "linear response for U and V", "magnetic_order_of_its_ground_state": "antiferromagnetic", "values": {"spin moment of Mn": 4.18}, "vCPU_hours": 0.59, "longest_run": "Our DFT code, PBEsol+U+V self-consistent Hubbard parameters by DFPT with ground states and bands (10 atoms, 3×3×3 k-mesh, 9-point q-mesh, spin-polarised): 2.2 min on 16 vCPUs (AMD EPYC)"}, {"method": "r²SCAN with its own U and V", "program": "our DFT code", "structure_from": "r²SCAN+U", "calculation": "linear response for U and V in r²SCAN", "magnetic_order_of_its_ground_state": "antiferromagnetic", "values": {"spin moment of Mn": 4.24}, "vCPU_hours": 13, "longest_run": "Our DFT code, r²SCAN+U+V self-consistent Hubbard parameters by finite-difference linear response in the cell and a supercell, with ground states and bands (80 atoms, 2×2×2 k-mesh, spin-polarised): 25 min on 32 vCPUs (Intel Xeon)"}], "hybrid functionals": [{"method": "B3LYP", "program": "our DFT code", "qualified_as": {"net spin moment": "in its own antiferromagnetic order"}, "values": {"magnetic order": "antiferromagnetic", "net spin moment": 0.0, "spin moment of Mn": 4.16}, "vCPU_hours": 3.1, "longest_run": "Our DFT code, B3LYP relaxation (10 atoms, 4×4×4 k-mesh, spin-polarised, 8 steps): 3.2 min on 16 vCPUs (AMD EPYC)"}, {"method": "HSE06", "program": "our DFT code", "qualified_as": {"net spin moment": "in its own antiferromagnetic order"}, "values": {"magnetic order": "antiferromagnetic", "net spin moment": 0.0, "spin moment of Mn": 4.17}, "vCPU_hours": 3.0, "longest_run": "Our DFT code, HSE06 relaxation (10 atoms, 4×4×4 k-mesh, spin-polarised, 5 steps): 2.9 min on 16 vCPUs (AMD EPYC)"}, {"method": "HSE06+D3", "program": "our DFT code", "qualified_as": {"net spin moment": "in its own antiferromagnetic order"}, "caution": "Some of these results are doubtful; see the notes after them.", "values": {"magnetic order": "antiferromagnetic", "net spin moment": 0.0, "spin moment of Mn": 4.14}, "vCPU_hours": 3.9, "longest_run": "Our DFT code, HSE06+D3 relaxation (10 atoms, 4×4×4 k-mesh, spin-polarised, 5 steps): 2.9 min on 16 vCPUs (AMD EPYC)"}, {"method": "HSEsol", "program": "our DFT code", "qualified_as": {"net spin moment": "in its own antiferromagnetic order"}, "values": {"magnetic order": "antiferromagnetic", "net spin moment": 0.0, "spin moment of Mn": 4.13}, "vCPU_hours": 3.4, "longest_run": "Our DFT code, HSEsol relaxation (10 atoms, 4×4×4 k-mesh, spin-polarised, 6 steps): 3.5 min on 16 vCPUs (AMD EPYC)"}, {"method": "PBE0", "program": "our DFT code", "qualified_as": {"net spin moment": "in its own antiferromagnetic order"}, "values": {"magnetic order": "antiferromagnetic", "net spin moment": 0.0, "spin moment of Mn": 4.17}, "vCPU_hours": 3.0, "longest_run": "Our DFT code, PBE0 relaxation (10 atoms, 4×4×4 k-mesh, spin-polarised, 5 steps): 2.1 min on 16 vCPUs (AMD EPYC)"}, {"method": "r²SCAN0", "program": "our DFT code", "qualified_as": {"net spin moment": "in its own antiferromagnetic order"}, "values": {"magnetic order": "antiferromagnetic", "net spin moment": 0.0, "spin moment of Mn": 4.21}, "vCPU_hours": 4.0, "longest_run": "Our DFT code, r²SCAN0 relaxation (10 atoms, 4×4×4 k-mesh, spin-polarised, 6 steps): 3.5 min on 16 vCPUs (AMD EPYC)"}, {"method": "r²SCANh", "program": "our DFT code", "qualified_as": {"net spin moment": "in its own antiferromagnetic order"}, "values": {"magnetic order": "antiferromagnetic", "net spin moment": 0.0, "spin moment of Mn": 4.14}, "vCPU_hours": 2.6, "longest_run": "Our DFT code, r²SCANh relaxation (10 atoms, 4×4×4 k-mesh, spin-polarised, 4 steps): 3.0 min on 16 vCPUs (AMD EPYC)"}]}, "without_a_value": [{"methods": ["r²SCAN-L in VASP"], "why": "Our set-up doesn't run it."}, {"methods": ["OFR2 in VASP"], "why": "Our set-up doesn't run it."}], "notes_on_the_results": {"notes_on_several_methods": [{"methods": ["PBE+D3", "revPBE+D3", "r²SCAN+D3", "HSE06+D3"], "note": "D3's coefficients change steeply with this crystal's size, which may have given it a false cell, energy, modulus or magnetic order."}]}}